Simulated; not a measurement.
{"property": "binding of a point defect to a dislocation", "host": "GaN", "host_structure": "wurtzite", "dislocation": "threading edge (a-type) dislocation", "burgers_vector": "1/3⟨11-20⟩, 3.18 Å long", "line": "[0001]", "glide_plane": "{1-100}", "form": "5/7 ring (rings as seen along the line)", "defect": "interstitial O", "series": ["Interstitials at the threading edge (a-type) dislocation (5/7 ring) in GaN, by defect", "Interstitial O at the dislocations of GaN, by dislocation"], "definition": "The defect's energy in the perfect crystal less that at its best place found at the core, each over the same cell without it, so that a positive value means attraction. The defect is defined by the atoms added and removed, and may take any shape. The main value has the Fermi level 51% of the way up each method's own gap, which is about as near to the middle as the clean cores stay neutral in HSE06, and on each side the charge that HSE06 makes stable there, among those found. The cores' own bands keep their filling.", "cell": "A periodic cell of 680 atoms, 10.4 Å long along the line, has two straight dislocations of opposite sign. Each lies 17 Å from the nearest other, and the cell was strained to cancel its mean stress, except along the line. One dislocation takes the defect.", "method": "Plane-wave PAW DFT in our DFT code, at 0 K, with no vibrations or spin–orbit coupling. Every run has a cutoff of 330 eV (the middle of its fade, and below the program's default for many elements) and Gaussian smearing of 0.01 eV. r²SCAN relaxed the structures, at its own lattice. The values in HSE06 and a dielectric-dependent r²SCAN hybrid (18.4% exact exchange, which is 1/ε∞ in r²SCAN) are single points on those. Each supercell's energy follows our DFT code's search for lower electronic states, magnetic ones included. The reference is a perfect supercell of 672 atoms with the same length along the line. Forces are under 0.02 eV/Å, at the k-point (¼, ¼, ¼). Charged cells have Kumagai and Oba's correction, with r²SCAN's static permittivity (a mean of 9.9), and the two cells are aligned by the potential at the atoms farthest from the cores. A charge counts only where our own test finds its carriers bound to the defect, and not spread through the cell or along a core. A carrier that only a hybrid's own relaxation would trap is missed.", "search": "At the core the learned potential PET-MAD made 96 relaxations, from unlike hollows and other places and from random leaps. At each charge of the main search another learned potential relaxed 76 starts. In 128 more in all, the interstitial had changed places with a near atom. DFT relaxed 10 structures: the lowest of those, and at other charges its own lowest and some with a bond opened. The perfect crystal was searched likewise, with 25 in DFT.", "known_errors": "This kind of calculation missed its small check against measurements. In Si, r²SCAN binds neutral O 44% and neutral B 90% more strongly than measured, and neutral Au 53% more weakly, though measurements average over sites. A weaker check of sites, mostly against images of nitride alloys, passed with 9 of 10: in eight cases in GaN, AlN and diamond (four from one experiment) r²SCAN puts the solute on the observed side of the core, as its size alone would, and in GaN it picks the dislocation that gathers more Al, but not the one that gathers more Mg. Binding energies in other hosts, and the charge levels, are unchecked. In 15 repeats, a cell with 1.8 times the atoms changed r²SCAN's binding by 0.025 eV (3%) on average, and by up to 0.08 eV (20%) for a charged dopant in GaAs. In 5, a longer line changed it by 0.016 eV (1%) on average. In 29 random cases, two searches from different seeds, one twice as wide and neither with exchanges of atoms, gave main values within 0.05 eV in 25. For a vacancy and an interstitial in SiC they differed by 0.6 and 0.7 eV (19 and 66%). In 6 cases the energy at some charge differed by over 0.1 eV, so the other charges and the levels are less sure. On 67 bindings in 14 semiconductors, r²SCAN in VASP differed by 0.024 eV (2%) on average, and at most by 0.18 eV (43%), for Cu in InP. That leaves out five in which VASP ended in another spin state, and those in which it gave no value. In 58 tests of r²SCAN, PBEsol and RPBE on small cells, these settings gave forces within 0.5% of those at 600 eV with the default cores.", "charge": {"at_the_core": 0, "in_the_perfect_crystal": 0}, "binding_energy_eV": {"r²SCAN": 4.2, "HSE06": 4.07, "dielectric-dependent r²SCAN hybrid": 4.18}, "agreement": "All find attraction. They span 0.13 eV, or 3% of their mean size.", "by_charge": {"+2": {"r²SCAN at the core": "changes the other dislocation's bonds, probably by passing carriers to it", "r²SCAN in the perfect crystal": "4 Ga at 2.02–2.04 Å, 2.0 μB"}, "+1": {"r²SCAN at the core": "changes the other dislocation's bonds, probably by passing carriers to it", "r²SCAN in the perfect crystal": "4 Ga at 1.97–2.12 Å, 1.0 μB"}, "0": {"r²SCAN at the core": "2 Ga at 1.80 Å, 0.0 μB", "r²SCAN in the perfect crystal": "1 N + 2 Ga at 1.46–1.93 Å, 0.0 μB", "binding_eV": {"r²SCAN": 4.2, "HSE06": 4.07}}, "−1": {"r²SCAN at the core": "2 Ga at 1.80 Å, 1.0 μB", "r²SCAN in the perfect crystal": "3 Ga + 1 N at 1.81–2.12 Å, 1.0 μB, and metastable, as freeing carriers to a band gains 0.37 eV"}, "−2": {"r²SCAN at the core": "2 Ga at 1.80 Å, 0.0 μB, but not stable while the clean core is neutral, so the core itself may hold these carriers", "r²SCAN in the perfect crystal": "3 Ga at 1.88 Å, 0.0 μB"}}, "charge_levels": {"about": "Transitions between the charges that count, in eV above the perfect crystal's valence edge, so with no shallow, hydrogen-like ones. HSE06 has only the charges that r²SCAN makes stable, or nearly so, in or near its gap, at the core or in the crystal. The core's are given only within the window in which the clean core stays neutral, as judged by the clean array's bands and by opening a bond to trap two carriers, with like trials of one.", "r²SCAN": {"crystal's_gap": 2.37, "in_the_perfect_crystal": {"+2/+1": 0.99, "+1/0": 1.01, "0/−2": 2.14}, "window": [1.14, 1.99], "at_the_core": {"0/−1": 1.95}, "binding_eV_with_the_Fermi_level_at_the_window's_ends": [4.2, 4.24]}, "HSE06": {"crystal's_gap": 3.21, "in_the_perfect_crystal": {"+2/+1": 1.5, "+1/0": 1.5, "0/−2": 2.81}, "window": [1.6, 2.8], "at_the_core": {"0/−1": 2.75}, "binding_eV_with_the_Fermi_level_at_the_window's_ends": [4.07, 4.12]}}, "by_place": {"about": "r²SCAN's binding at each unlike place that it relaxed, with the charge 0 there and in the perfect crystal.", "columns": ["x from the core's middle (Å)", "y", "the clean site's volume (% over the crystal's)", "nearest atoms", "binding (eV)"], "rows": [[0.0, 1.0, 8.7, "2 Ga at 1.80 Å", 4.2], [0.0, 0.9, 6.3, "2 Ga at 1.79 Å", 3.74], [-1.6, -0.3, 1.6, "3 Ga at 1.84–1.88 Å", 3.28]]}, "structures_in_r²SCAN": {"about": "Of the main states. Atoms are given in Å from the guest, with z along the line, and at the core y normal to {1-100}. The crystal's nearest neighbours are 1.95 Å apart. An interstitial's clean site is the six nearest atoms of the clean cell. A Löwdin charge depends on its basis, and suits only a comparison of the two places.", "clean_core": {"period_ang": 5.18, "in_5.18_ang_of_line": {"rings_of_3_4_5_or_7_atoms": {"4": 1, "5": 2, "7": 2}, "atoms_without_their_four_usual_neighbours": {"Ga bonded to 1 Ga and 3 N": 2, "N bonded to 3 Ga and 1 N": 2}}, "shortest_and_longest_bonds_ang": {"Ga–N": [1.87, 2.1], "Ga–Ga": [2.23, 2.23], "N–N": [1.57, 1.57]}, "least_and_greatest_bond_angle_deg": [81, 135]}, "at_the_core": {"ang_from_the_core's_middle": 1.0, "side": "away from the extra half-plane (stretched)", "clean_site's_Voronoi_volume_percent_over_the_crystal's": 8.7, "electron's_potential_energy_at_the_clean_site_over_the_far_atoms'_eV": 0.07, "nearest_atoms": "2 Ga at 1.80 Å", "host_atoms_that_moved_over_0.3_bonds": 0, "Lowdin_charge_e": -0.75, "moment_added_to_the_cell_muB": 0.0, "atoms": ["O 0.00 0.00 0.00", "Ga 1.32 -0.99 0.71", "Ga -1.31 -1.02 0.71", "N -2.57 0.24 0.08", "N 2.58 0.26 0.07", "Ga -1.83 1.97 0.71", "N 0.01 2.79 0.12", "Ga 1.86 1.99 0.71", "Ga -2.14 0.19 -1.83", "Ga 2.16 0.21 -1.83", "N -0.78 -1.07 -2.54", "N 0.80 -1.06 -2.55", "N -0.78 -1.07 2.63", "N 0.80 -1.06 2.63", "N 1.45 -2.77 0.04", "N -1.43 -2.79 0.04", "Ga 0.01 2.78 -1.84"]}, "in_the_perfect_crystal": {"nearest_atoms": "1 N + 2 Ga at 1.46–1.93 Å", "host_atoms_that_moved_over_0.3_bonds": 0, "Lowdin_charge_e": -0.46, "moment_added_to_the_cell_muB": 0.0, "relaxation_volume_from_the_cell's_pressure_ang3": 10.5, "atoms": ["O 0.00 0.00 0.00", "N -0.70 0.40 1.22", "Ga -0.52 0.30 -1.72", "Ga 1.17 -0.68 1.38", "N 1.13 -0.65 -2.08", "Ga -0.59 2.28 1.41", "Ga -2.26 -0.63 1.41", "N 1.08 -2.48 0.68", "N 2.69 0.31 0.68", "Ga 1.06 -2.43 -1.29", "Ga 2.63 0.30 -1.29", "N -0.56 2.19 -1.98", "N -2.18 -0.61 -1.98", "N 1.03 3.07 0.68", "N -2.15 -2.42 0.68", "Ga 1.03 3.06 -1.28", "Ga -2.14 -2.42 -1.28"]}}, "run_times": ["r²SCAN relaxation of the host alone in the dipole's cell, with a search for lower electronic states, in our DFT code (680 atoms): 716 s on 32 vCPUs (AMD EPYC).", "a search of a defect's sites and shapes, with the learned potential PET-MAD, 2 runs (672 to 680 atoms): 580 to 743 s each on 16 vCPUs (AMD EPYC).", "r²SCAN relaxation of the defect in the dipole's cell, with a search for lower electronic states, in our DFT code, 10 runs (681 atoms): 40 to 437 s each on one H100.", "relaxations with a learned potential, and not DFT, 17 runs (673 to 681 atoms): 9 to 37 s each on one shared H100.", "r²SCAN relaxation of the host after the guest has left, in the dipole's cell, with a search for lower electronic states, in our DFT code (680 atoms): 72 s on one H100.", "HSE06 single point of the defect in the dipole's cell, with a search for lower electronic states, in our DFT code, 3 runs (681 atoms): 95 to 98 s each on one H100.", "HSE06 single point of the host alone in the dipole's cell, with a search for lower electronic states, in our DFT code (680 atoms): 82 s on one H200.", "r²SCAN relaxation of carriers that the clean core traps, in the dipole's cell, with a search for lower electronic states, in our DFT code, 8 runs (680 atoms): 849 to 7,930 s each on 32 vCPUs (AMD EPYC, Intel Xeon).", "HSE06 single point of carriers that the clean core traps, in the dipole's cell, with a search for lower electronic states, in our DFT code (680 atoms): 81 s on one H200.", "HSE06 single point of carriers that the clean core traps, in the dipole's cell, with a search for lower electronic states, in our DFT code, which lacked memory, which ended unfinished, 2 runs: 1,115 to 1,373 s each on 60 vCPUs (Intel Xeon).", "HSE06 single point of carriers that the clean core traps, in the dipole's cell, with a search for lower electronic states, in our DFT code (680 atoms): 106 s on one H100.", "HSE06 single point of carriers that the clean core traps, in the dipole's cell, with a search for lower electronic states, in our DFT code (680 atoms): 3,462 s on 32 vCPUs (Intel Xeon).", "dielectric-dependent r²SCAN hybrid single point of the defect in the dipole's cell, with a search for lower electronic states, in our DFT code (681 atoms): 119 s on one H100.", "dielectric-dependent r²SCAN hybrid single point of the host alone in the dipole's cell, with a search for lower electronic states, in our DFT code (680 atoms): 101 s on one H200.", "r²SCAN relaxation of the host alone in the perfect supercell, with a search for lower electronic states, in our DFT code (672 atoms): 531 s on 32 vCPUs (AMD EPYC).", "r²SCAN relaxation of the defect in the perfect supercell, with a search for lower electronic states, in our DFT code, 25 runs (673 atoms): 39 to 319 s each on one H100.", "HSE06 single point of the defect in the perfect supercell, with a search for lower electronic states, in our DFT code, 4 runs (673 atoms): 89 to 103 s each on one H100.", "HSE06 single point of the host alone in the perfect supercell, with a search for lower electronic states, in our DFT code (672 atoms): 81 s on one H100.", "dielectric-dependent r²SCAN hybrid single point of the defect in the perfect supercell, with a search for lower electronic states, in our DFT code (673 atoms): 108 s on one H100.", "dielectric-dependent r²SCAN hybrid single point of the host alone in the perfect supercell, with a search for lower electronic states, in our DFT code (672 atoms): 99 s on one H200."]}